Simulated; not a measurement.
{"formula": "Bi6RuO12", "space_group": "P-1", "property": "dielectric response", "method": {"name": "PBEsol+U (U = 3.5 eV on Ru) perturbation theory, at 0 K", "program": "dft", "known_error": "In our tests of PBEsol on magnetic insulators, nearly all with a U, the electronic permittivity was typically 17% above the measured one (17 crystals, whose mean errors ran from 5 to 40%), and the static one typically 15% off, mostly too high, and at worst by about 43% (19, many measured at room temperature), but no tested crystal had a moment on a 4d or 5d metal."}, "notes": ["HSE06, or a U, can also open a gap in a crystal that is really a metal, and an insulator's response then doesn't apply to it.", "The remaining notes are on the crystal's structure and ground state.", "Without a U, r²SCAN can turn an insulating oxide or halide with moments into a metal.", "The magnetic orders were compared without spin–orbit coupling, which is strong on Ru, and can change which is lowest.", "r²SCAN can give a metal moments that are too large, or that the real one lacks, and can choose the wrong order."], "caution": "Some of these results are doubtful; see the notes after them.", "values": {"static_permittivity": null, "electronic_permittivity": null, "ionic_permittivity": null, "refractive_index": null, "principal_refractive_indices": null, "birefringence": null, "reflectance_below_the_gap": null, "electronic_polarisability_Å3_per_formula_unit": null, "static_permittivity_tensor": null, "electronic_permittivity_tensor": null, "born_charges_e": null, "infrared_active_frequencies_cm-1": null, "permittivity_that_each_adds": null, "other_optical_frequencies_cm-1": null, "highest_polar_longitudinal_frequency_cm-1": null}, "structure": {"cell": {"a": 6.677, "b": 6.686, "c": 6.745, "alpha": 98.69, "beta": 101.7, "gamma": 100.14}, "sites": [["Bi", "2i", 0.1476, 0.5865, 0.2908], ["Bi", "2i", 0.2913, 0.143, 0.5837], ["Bi", "2i", 0.4176, 0.7076, 0.8532], ["Ru", "1a", 0, 0, 0], ["O", "2i", 0.0144, 0.7153, 0.935], ["O", "2i", 0.0717, 0.977, 0.2894], ["O", "2i", 0.1748, 0.4159, 0.5426], ["O", "2i", 0.2948, 0.0683, 0.9898], ["O", "2i", 0.4255, 0.5514, 0.1772], ["O", "2i", 0.4413, 0.8004, 0.5584]], "relaxed_in": "r²SCAN", "starting_structure": "a calculated one from the Alexandria database"}, "ground_state": {"method": "r²SCAN", "program": "dft", "energy_above_hull_meV_per_atom": 25, "magnetic_order": "antiferromagnetic"}, "notes_on_the_results": {"notes": ["No permittivity is given. In r²SCAN the gap is under 0.3 eV, so the crystal was relaxed again in PBEsol+U, with a U of 3.5 eV on Ru. These results are for that crystal, and the structure that is given is the one from which it began. The new cell is 2.6% smaller. In PBEsol+U the crystal has no gap, so it screens a steady field completely.", "The crystal has no gap in r²SCAN, and a separate run found one of 0.43 eV in HSE06. Spin–orbit coupling, which is left out, may narrow or close this gap. In our tests on 266 insulators with bismuth, it took 0.45 eV off the gap in the median, and up to 1.7.", "The remaining notes are on the crystal's structure and ground state.", "The crystal's relaxation began in space group R-3 with 19 atoms in the primitive cell, and didn't keep that symmetry.", "Against the structure on which the magnetic orders were first compared, the lowest one's relaxation strains the crystal by up to 1.9% and shifts atoms by up to 0.12 Å."]}, "run_times": {"this_property": ["PBEsol+U single point, 6 runs (38 atoms, 24 k-points, spin-polarised): 14 to 62 s each on 16 vCPUs, summing to 2.7 min.", "PBEsol+U single point (38 atoms, 196 k-points, spin-polarised): 55 s on 32 vCPUs (AMD EPYC).", "PBEsol+U search for the lowest filling of the orbitals (38 atoms, 9 k-points, spin-polarised, light settings): 69 s on 4 vCPUs (Intel Xeon).", "PBEsol+U relaxation (38 atoms, 84 k-points, spin-polarised, 21 steps): 20 min on 16 vCPUs (Intel Xeon).", "PBEsol+U single point with band energies (38 atoms, 196 k-points, bands at 248 k-points, spin-polarised): 8.0 min on 16 vCPUs (AMD EPYC).", "Together these used 8.7 vCPU-hours."]}}